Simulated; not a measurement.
{"formula": "FeAs4", "space_group": "C222_1", "property": "self-trapping of a carrier as a small polaron", "of": {"carrier": "electron"}, "method": {"name": "r²SCAN supercell at one k-point, searched from several distortions in PBEsol, with the carrier's self-interaction avoided by taking its energy from an orbital of the distorted, neutral cell and its forces from a run with a twentieth of it", "program": "VASP 6.6.1, with our DFT code for the permittivities", "known_error": "In 34 cases in oxides and halides, of which only three were free holes, it agreed with measurement on whether a carrier traps itself."}, "notes": ["A starting distortion around a single atom was calculated for Fe, and for no other element. The ions of Fe are kept low-spin, and the method hasn't been tested on them.", "The remaining notes are on the crystal's structure and ground state.", "r²SCAN puts the magnetic metals Cr, Fe and Co too low in energy beside many of their compounds, so one that has been made can seem unstable, most of all where that element is among its competing phases."], "caution": "The crystal's structure or ground state is in some doubt; see the notes after the results.", "values": {"trapping_energy_eV": 0.0}, "structure": {"cell": {"a": 5.389, "b": 10.97, "c": 5.931}, "sites": [["Fe", "4b", 0, 0.1787, 0.25], ["As", "8c", 0.1815, 0.1881, 0.6242], ["As", "8c", 0.2189, 0.4772, 0.7022]], "relaxed_in": "r²SCAN", "starting_structure": "a calculated one from the Alexandria database"}, "ground_state": {"method": "r²SCAN", "program": "our DFT code", "energy_above_hull_meV_per_atom": 30, "magnetic_order": "none"}, "notes_on_the_results": {"notes": ["The supercell has 60 atoms, and its images lie 11.0 Å apart. In that cell, at one mean-value k-point, away from Γ, VASP relaxed three starting distortions with PBEsol, in which none bound the electron, and then the likeliest of them with r²SCAN. In r²SCAN, at that k-point, the undistorted cell's lowest empty orbital is 67% on Fe and 33% on As, counting only what lies within spheres about the atoms, which would miss much of it if it is s-like.", "No self-trapped electron was found. From the likeliest starting structure it spread too far to count as localised in both functionals, even when the forces that it exerts on the atoms were artificially increased. So the trapping energy is given as 0. A large polaron, wider than the cell, isn't ruled out.", "The remaining notes are on the crystal's structure and ground state.", "Another structure of this formula, one built by analogy with a form of FeP₄, in space group C2/c, lies 13 meV per atom below the crystal.", "At its size, the gap in r²SCAN is typically 20 to 40% too narrow, by our tests, and can be under half the real one."]}, "run_times": {"this_property": ["Our DFT code, r²SCAN single point (10 atoms, 72 k-points): 19 s on 4 vCPUs (Intel Xeon).", "Our DFT code, r²SCAN DFPT Γ-point phonons, permittivity and Born charges with their ground state (10 atoms, 240 k-points, further k-points of its own for the field's response): 72 s on 16 vCPUs (Intel Xeon)."]}}